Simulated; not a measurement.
{"material": "amorphous Zr₀.₇Ti₀.₃O₁.₂₂N₀.₅₂ on monolayer WSe₂", "family": "amorphous insulators on monolayer channels", "design": {"channel": "WSe2", "host": "Zr", "guest": "Ti", "share": 0.3, "nitrogen": 0.3}, "what": "one periodic stack of amorphous Zr₀.₇Ti₀.₃O₁.₂₂N₀.₅₂ and monolayer WSe₂, with two interfaces", "formula": "Ti13W12Zr31H8N24O56Se24", "method": "A stack is periodic, with one perfect trigonal prismatic sheet of 12 formula units between the two faces of a film of the insulator. The film was melted and quenched alone by the learned potential PET-MAD, with every mass set to 25 u, and four hydrogens on each face, which extra anions balance (two H₂O in an oxide). Restraints kept it within 21 Å, the anions apart, and each hydrogen on an anion near its face. That potential, with D3's dispersion, laid the sheet on the film and set the stack's height. Then r²SCAN+rVV10 relaxed its atoms for up to about eight steps at Γ, and r²SCAN at one other k-point lined up the sheet and the film's middle by the potentials at their atoms. The insulator's edges are medians over 6 cells of the glass alone, which PET-MAD quenched and r²SCAN relaxed. They are from PBE0 with 1/ε∞ of exact exchange, in one snapshot of PET-MAD's zero-point and 300 K vibrations. The sheet is cut from the 2H crystal, as r²SCAN+rVV10 relaxes that. Its edges are the free sheet's in HSE06, each moved as spin–orbit coupling moves r²SCAN's. The code is our DFT code, but for the crystal, the spin–orbit shifts and the glass's ε∞, which are VASP's.", "check_against_measurements": {"summary": "This method failed its check, against 20 barriers for holes by photoemission on MoS₂ and WS₂ of one or more layers. A change of insulator was 1.31 eV off (root mean square), where 0.5 was allowed and predicting no change gives 1.28. The values were 1.0 eV off, and the worst, one each of TiO₂ and ZnO, 2.5 eV. Three changes of channel on silica were 0.95 eV off, against 0.57. Six conduction edges by internal photoemission were from 0.4 eV too low to 1.4 eV too high. These figures are from before hydrogen was tethered to the anions in the melt. The channel's gap, which the barrier for electrons subtracts, is unchecked, as are the density, the permittivity and the bonds.", "properties": {}}, "caveats": ["The barriers rest on the dipoles of the film's faces, which the potential and the assumed amount of hydrogen set, and the standard errors leave that out. The potential feels no long-range field, and nothing keeps a film unpolarised. So a stack's barriers are for the film's middle, between faces whose own can differ by 2 eV. An insulator that is grown on a sheet may meet it quite differently, and its screening of the sheet's gap isn't included.", "A stack has a gap if r²SCAN gives it over 0.3 eV at its one k-point. The others are averaged in, and the mean is unsound if they are the majority.", "By our own rule, a cell is partly crystallised if its cations' strongest Bragg peak is over half a perfect crystal's. Glassy ones have 0.15 to 0.4 of it, and some lie between.", "The hybrid's gaps of these glasses can miss those of real films by about 2 eV either way. Silica's is 9.9 eV against a measured 8.9 (Afanas'ev and Stesmans, 2000).", "The quick quench leaves defects in some films, such as molecules of water, or silicon with under four anions."], "this_stack": {"electron_barrier_ev": 0.224, "hole_barrier_ev": 1.73, "r2scan_gap_at_one_k_point_ev": 1.749}, "mean_of_all_stacks": {"electron_barrier_ev": 0.474, "hole_barrier_ev": 1.478, "percent_with_a_gap": 100.0}, "partly_crystallised": false, "strongest_bragg_peak_of_the_cations": 0.192, "closest_pair_across_without_hydrogen": {"atoms": "Se–O", "angstrom": 3.09}, "hydrogens_on_no_anion": 0, "oxygens_with_two_or_more_hydrogens": 0, "quench_ps": 15.0, "structure_from_learned_potential": {"lattice_angstrom": [[11.424, 0.0, 0.0], [-5.712, 9.894, 0.0], [0.0, 0.0, 23.367]], "sites_fractional": [["W", 0.1665, 0.6604, 0.0621], ["Se", 0.8339, 0.3281, 0.9905], ["Se", 0.8322, 0.3254, 0.1332], ["W", 0.3343, 0.9963, 0.0599], ["Se", 0.9989, 0.6582, 0.9921], ["Se", 0.0002, 0.6611, 0.1333], ["W", 0.1663, 0.1608, 0.0604], ["Se", 0.8331, 0.8262, 0.9905], ["Se", 0.8344, 0.8282, 0.1328], ["W", 0.3332, 0.4941, 0.0616], ["Se", 0.9981, 0.16, 0.9898], ["Se", 0.0001, 0.1597, 0.1324], ["W", 0.5021, 0.8285, 0.0609], ["Se", 0.1655, 0.4934, 0.9913], ["Se", 0.1669, 0.4939, 0.1331], ["W", 0.4996, 0.3274, 0.0609], ["Se", 0.1652, 0.9928, 0.9895], ["Se", 0.1677, 0.9952, 0.1317], ["W", 0.6677, 0.6614, 0.0626], ["Se", 0.3334, 0.3288, 0.9897], ["Se", 0.3321, 0.3263, 0.1318], ["W", 0.8326, 0.9934, 0.0613], ["Se", 0.5023, 0.6608, 0.9917], ["Se", 0.4989, 0.6608, 0.1331], ["W", 0.6662, 0.1607, 0.0608], ["Se", 0.3327, 0.826, 0.9898], ["Se", 0.3368, 0.8318, 0.1302], ["W", 0.8332, 0.4929, 0.0626], ["Se", 0.5008, 0.1626, 0.9887], ["Se", 0.4994, 0.1612, 0.1318], ["W", 0.9998, 0.8267, 0.0617], ["Se", 0.6681, 0.4955, 0.991], ["Se", 0.666, 0.493, 0.1327], ["W", 0.9992, 0.3267, 0.0619], ["Se", 0.6674, 0.9942, 0.9893], ["Se", 0.6669, 0.9948, 0.1323], ["N", 0.7328, 0.4998, 0.4614], ["O", 0.9827, 0.7768, 0.6338], ["O", 0.2925, 0.6226, 0.6829], ["O", 0.5608, 0.4115, 0.3705], ["Zr", 0.8616, 0.4106, 0.7607], ["O", 0.8212, 0.7202, 0.8209], ["O", 0.9705, 0.8615, 0.733], ["O", 0.4293, 0.1491, 0.4216], ["Ti", 0.3668, 0.4068, 0.4705], ["Ti", 0.6778, 0.0932, 0.7943], ["Zr", 0.4142, 0.3807, 0.6052], ["O", 0.7928, 0.3248, 0.5331], ["Ti", 0.1691, 0.6784, 0.7102], ["Zr", 0.0784, 0.6995, 0.313], ["N", 0.2688, 0.3107, 0.4065], ["O", 0.7578, 0.3059, 0.4187], ["O", 0.6728, 0.9683, 0.5926], ["O", 0.8541, 0.9533, 0.2621], ["O", 0.0855, 0.2294, 0.7541], ["O", 0.7671, 0.0077, 0.825], ["O", 0.0439, 0.7115, 0.4782], ["O", 0.9969, 0.651, 0.7557], ["O", 0.485, 0.4086, 0.6891], ["O", 0.1444, 0.3154, 0.8683], ["O", 0.8919, 0.6875, 0.364], ["Zr", 0.2173, 0.7126, 0.4398], ["Zr", 0.7064, 0.609, 0.5346], ["N", 0.8301, 0.777, 0.4714], ["O", 0.2582, 0.8678, 0.687], ["Zr", 0.1965, 0.4129, 0.7152], ["O", 0.66, 0.2078, 0.6244], ["Zr", 0.7669, 0.0993, 0.6576], ["Zr", 0.4909, 0.2496, 0.8108], ["N", 0.4999, 0.0913, 0.5217], ["O", 0.8578, 0.2652, 0.8178], ["O", 0.7391, 0.659, 0.7103], ["Ti", 0.8909, 0.658, 0.6932], ["O", 0.5479, 0.562, 0.4633], ["Ti", 0.5965, 0.7608, 0.6043], ["O", 0.0552, 0.8404, 0.2727], ["Zr", 0.9173, 0.4278, 0.6052], ["Zr", 0.2473, 0.5979, 0.5915], ["O", 0.5357, 0.8021, 0.2741], ["O", 0.2446, 0.7334, 0.5296], ["Ti", 0.3239, 0.4184, 0.8423], ["Zr", 0.8216, 0.1712, 0.4197], ["Ti", 0.293, 0.0422, 0.6504], ["O", 0.4894, 0.3228, 0.4963], ["Zr", 0.9818, 0.1737, 0.8298], ["O", 0.0631, 0.5172, 0.4272], ["O", 0.0645, 0.4727, 0.7365], ["O", 0.3001, 0.7422, 0.772], ["N", 0.6028, 0.7871, 0.5102], ["O", 0.9741, 0.1527, 0.4818], ["Zr", 0.0766, 0.2653, 0.5613], ["O", 0.0116, 0.2623, 0.3828], ["O", 0.2249, 0.9601, 0.5725], ["O", 0.5921, 0.7262, 0.7887], ["Zr", 0.1819, 0.4419, 0.3815], ["N", 0.3598, 0.5794, 0.8807], ["O", 0.4987, 0.4041, 0.2544], ["O", 0.0564, 0.7468, 0.875], ["Zr", 0.0379, 0.9977, 0.2899], ["N", 0.2665, 0.2946, 0.5331], ["O", 0.888, 0.5785, 0.5567], ["Zr", 0.379, 0.9544, 0.7645], ["O", 0.957, 0.0596, 0.5829], ["N", 0.2912, 0.4645, 0.3072], ["N", 0.3638, 0.5053, 0.7657], ["Zr", 0.3678, 0.3385, 0.3168], ["N", 0.5298, 0.0931, 0.8269], ["Zr", 0.7057, 0.8969, 0.3169], ["O", 0.4352, 0.7728, 0.5884], ["O", 0.1668, 0.8192, 0.3855], ["O", 0.6333, 0.7479, 0.3812], ["O", 0.7141, 0.0304, 0.4787], ["O", 0.9596, 0.4979, 0.3101], ["O", 0.321, 0.5502, 0.4532], ["O", 0.5503, 0.9307, 0.7465], ["Zr", 0.3441, 0.6589, 0.282], ["O", 0.2041, 0.94, 0.7968], ["Zr", 0.5748, 0.5387, 0.7611], ["O", 0.2375, 0.3993, 0.6294], ["O", 0.5483, 0.7191, 0.6803], ["N", 0.9845, 0.9937, 0.3739], ["Zr", 0.9443, 0.9362, 0.648], ["N", 0.9969, 0.9983, 0.8213], ["Zr", 0.8157, 0.931, 0.5171], ["N", 0.8289, 0.4658, 0.6792], ["Zr", 0.7113, 0.6131, 0.3998], ["N", 0.8263, 0.9828, 0.6997], ["N", 0.0741, 0.4402, 0.5478], ["O", 0.5146, 0.5719, 0.5775], ["Ti", 0.0009, 0.8084, 0.8143], ["N", 0.7202, 0.0681, 0.348], ["N", 0.7751, 0.7913, 0.5882], ["O", 0.3053, 0.2344, 0.8069], ["Ti", 0.6083, 0.2541, 0.5571], ["O", 0.7317, 0.2049, 0.7255], ["Zr", 0.5208, 0.9221, 0.5239], ["Zr", 0.8, 0.8712, 0.7756], ["O", 0.9391, 0.2639, 0.6332], ["Zr", 0.8972, 0.4862, 0.4765], ["N", 0.4244, 0.1366, 0.7219], ["O", 0.2179, 0.166, 0.2884], ["O", 0.6258, 0.4238, 0.5939], ["O", 0.4192, 0.2, 0.6048], ["O", 0.4308, 0.8231, 0.4465], ["Zr", 0.1597, 0.08, 0.7613], ["Ti", 0.4537, 0.7211, 0.7424], ["N", 0.207, 0.7019, 0.2493], ["Ti", 0.0904, 0.1409, 0.4242], ["N", 0.0987, 0.6241, 0.6297], ["Zr", 0.3278, 0.1195, 0.5047], ["N", 0.141, 0.0311, 0.4655], ["N", 0.1603, 0.0743, 0.6699], ["Ti", 0.5127, 0.7099, 0.446], ["O", 0.2566, 0.6557, 0.3574], ["Zr", 0.0889, 0.755, 0.5657], ["Ti", 0.5818, 0.3061, 0.4256], ["Zr", 0.0108, 0.8499, 0.4242], ["N", 0.6608, 0.3928, 0.7692], ["Zr", 0.6028, 0.3117, 0.6828], ["N", 0.5094, 0.4436, 0.8471], ["H", 0.5679, 0.4314, 0.2259], ["H", 0.2117, 0.7563, 0.2143], ["H", 0.8848, 0.4471, 0.3356], ["H", 0.735, 0.1373, 0.3168], ["H", 0.5832, 0.5037, 0.8754], ["H", 0.1523, 0.7853, 0.8801], ["H", 0.2869, 0.6009, 0.8918], ["H", 0.4476, 0.6658, 0.8725]]}, "structure_after_r2scan": {"lattice_angstrom": [[11.424, 0.0, 0.0], [-5.712, 9.894, 0.0], [0.0, 0.0, 23.367]], "sites_fractional": [["W", 0.1934, 0.6265, 0.0664], ["Se", 0.8616, 0.2938, 0.9942], ["Se", 0.8586, 0.2918, 0.1377], ["W", 0.3609, 0.9612, 0.0645], ["Se", 0.027, 0.6249, 0.9949], ["Se", 0.026, 0.6265, 0.1375], ["W", 0.1933, 0.1269, 0.0645], ["Se", 0.8606, 0.793, 0.9935], ["Se", 0.8604, 0.7935, 0.137], ["W", 0.3601, 0.4601, 0.0655], ["Se", 0.0252, 0.1272, 0.994], ["Se", 0.0273, 0.1247, 0.1373], ["W", 0.5287, 0.7938, 0.064], ["Se", 0.1915, 0.4592, 0.9956], ["Se", 0.1947, 0.4609, 0.1383], ["W", 0.5259, 0.2935, 0.065], ["Se", 0.1929, 0.9596, 0.9933], ["Se", 0.1943, 0.9608, 0.136], ["W", 0.6944, 0.6271, 0.0656], ["Se", 0.3595, 0.2942, 0.9929], ["Se", 0.3587, 0.2921, 0.1364], ["W", 0.8599, 0.9594, 0.0653], ["Se", 0.5281, 0.6256, 0.9938], ["Se", 0.5272, 0.6278, 0.1367], ["W", 0.6933, 0.1267, 0.0649], ["Se", 0.3593, 0.7926, 0.9935], ["Se", 0.3644, 0.7951, 0.1352], ["W", 0.8603, 0.4593, 0.066], ["Se", 0.5271, 0.1278, 0.9931], ["Se", 0.5264, 0.1269, 0.1364], ["W", 0.0266, 0.7928, 0.0653], ["Se", 0.6946, 0.4604, 0.994], ["Se", 0.6928, 0.4593, 0.1368], ["W", 0.0264, 0.2929, 0.0667], ["Se", 0.6949, 0.9609, 0.9929], ["Se", 0.693, 0.9598, 0.1362], ["N", 0.7297, 0.5115, 0.4573], ["O", 0.9752, 0.7849, 0.6327], ["O", 0.2764, 0.6174, 0.6797], ["O", 0.5553, 0.4212, 0.3679], ["Zr", 0.8618, 0.43, 0.7628], ["O", 0.8112, 0.7222, 0.8152], ["O", 0.9676, 0.8749, 0.7318], ["O", 0.4258, 0.1609, 0.4213], ["Ti", 0.3637, 0.4147, 0.4709], ["Ti", 0.6814, 0.1188, 0.7946], ["Zr", 0.4089, 0.3884, 0.6053], ["O", 0.7822, 0.3338, 0.5294], ["Ti", 0.1634, 0.6885, 0.7046], ["Zr", 0.0475, 0.7139, 0.3036], ["N", 0.2676, 0.323, 0.4051], ["O", 0.7522, 0.3135, 0.4157], ["O", 0.6574, 0.9721, 0.5971], ["O", 0.8416, 0.968, 0.2591], ["O", 0.0751, 0.2319, 0.7553], ["O", 0.762, 0.02, 0.8216], ["O", 0.0358, 0.7275, 0.4744], ["O", 0.0003, 0.666, 0.7535], ["O", 0.4852, 0.4217, 0.6888], ["O", 0.1404, 0.3174, 0.8702], ["O", 0.8731, 0.7083, 0.356], ["Zr", 0.21, 0.7272, 0.4367], ["Zr", 0.6995, 0.6142, 0.5333], ["N", 0.8224, 0.7866, 0.4674], ["O", 0.255, 0.8782, 0.6835], ["Zr", 0.1737, 0.4072, 0.7108], ["O", 0.669, 0.2307, 0.623], ["Zr", 0.7377, 0.0946, 0.6654], ["Zr", 0.4833, 0.2597, 0.81], ["N", 0.4916, 0.1003, 0.5228], ["O", 0.8571, 0.2808, 0.8192], ["O", 0.7349, 0.675, 0.7078], ["Ti", 0.888, 0.6714, 0.6932], ["O", 0.5419, 0.5708, 0.4619], ["Ti", 0.5852, 0.7652, 0.6036], ["O", 0.0371, 0.8595, 0.2632], ["Zr", 0.8999, 0.4199, 0.605], ["Zr", 0.234, 0.5998, 0.5876], ["O", 0.5266, 0.811, 0.2708], ["O", 0.2179, 0.723, 0.5271], ["Ti", 0.3143, 0.4228, 0.8405], ["Zr", 0.8172, 0.1811, 0.4199], ["Ti", 0.2886, 0.0528, 0.6486], ["O", 0.4904, 0.3324, 0.4963], ["Zr", 0.9764, 0.1785, 0.8312], ["O", 0.0601, 0.5315, 0.4248], ["O", 0.0566, 0.4803, 0.7361], ["O", 0.3115, 0.7588, 0.7668], ["N", 0.5982, 0.796, 0.5089], ["O", 0.9691, 0.1559, 0.4795], ["Zr", 0.0677, 0.2663, 0.5614], ["O", 0.0083, 0.2757, 0.3843], ["O", 0.2173, 0.9702, 0.5696], ["O", 0.5811, 0.7319, 0.7859], ["Zr", 0.1807, 0.4538, 0.3842], ["N", 0.3508, 0.5863, 0.878], ["O", 0.4995, 0.4351, 0.2535], ["O", 0.0369, 0.7566, 0.8783], ["Zr", 0.0285, 0.0206, 0.2833], ["N", 0.2621, 0.2955, 0.5317], ["O", 0.881, 0.5878, 0.554], ["Zr", 0.3847, 0.9685, 0.7608], ["O", 0.955, 0.0623, 0.5796], ["N", 0.2744, 0.4712, 0.3061], ["N", 0.3478, 0.5017, 0.7614], ["Zr", 0.359, 0.3523, 0.3137], ["N", 0.5241, 0.1036, 0.8254], ["Zr", 0.694, 0.9024, 0.3148], ["O", 0.4219, 0.7739, 0.5839], ["O", 0.1448, 0.8142, 0.3768], ["O", 0.614, 0.7515, 0.3793], ["O", 0.7125, 0.0443, 0.4824], ["O", 0.9394, 0.5128, 0.3023], ["O", 0.3123, 0.5515, 0.4614], ["O", 0.5757, 0.9928, 0.7327], ["Zr", 0.3373, 0.6715, 0.2849], ["O", 0.2001, 0.9462, 0.7939], ["Zr", 0.5774, 0.5494, 0.7598], ["O", 0.226, 0.398, 0.6265], ["O", 0.5313, 0.7193, 0.6783], ["N", 0.9813, 0.01, 0.3688], ["Zr", 0.9356, 0.9427, 0.6464], ["N", 0.9896, 0.0008, 0.8223], ["Zr", 0.8121, 0.9374, 0.5145], ["N", 0.825, 0.4818, 0.6789], ["Zr", 0.6986, 0.6235, 0.397], ["N", 0.8197, 0.9879, 0.6985], ["N", 0.0562, 0.4366, 0.5476], ["O", 0.5062, 0.5767, 0.5753], ["Ti", 0.9941, 0.8214, 0.8152], ["N", 0.7077, 0.0687, 0.3514], ["N", 0.7656, 0.7967, 0.586], ["O", 0.2969, 0.2408, 0.8055], ["Ti", 0.6003, 0.2645, 0.5551], ["O", 0.739, 0.239, 0.7267], ["Zr", 0.5226, 0.9373, 0.5247], ["Zr", 0.7904, 0.878, 0.774], ["O", 0.9268, 0.2635, 0.6354], ["Zr", 0.893, 0.4984, 0.4749], ["N", 0.4157, 0.1475, 0.7207], ["O", 0.213, 0.1847, 0.2813], ["O", 0.6219, 0.4356, 0.5927], ["O", 0.4198, 0.212, 0.6057], ["O", 0.4208, 0.8335, 0.4513], ["Zr", 0.155, 0.0839, 0.7592], ["Ti", 0.425, 0.6922, 0.7419], ["N", 0.2072, 0.7294, 0.2545], ["Ti", 0.0874, 0.1521, 0.421], ["N", 0.0895, 0.6306, 0.6289], ["Zr", 0.3186, 0.1284, 0.5032], ["N", 0.1365, 0.0375, 0.4599], ["N", 0.1557, 0.0858, 0.668], ["Ti", 0.4996, 0.7163, 0.4472], ["O", 0.2828, 0.6693, 0.3659], ["Zr", 0.0786, 0.7636, 0.5634], ["Ti", 0.5791, 0.3181, 0.4233], ["Zr", 0.001, 0.8595, 0.4188], ["N", 0.6545, 0.4073, 0.7691], ["Zr", 0.6044, 0.3269, 0.6814], ["N", 0.4992, 0.4497, 0.8468], ["H", 0.5941, 0.4662, 0.2482], ["H", 0.2452, 0.8077, 0.226], ["H", 0.8701, 0.442, 0.3251], ["H", 0.6632, 0.114, 0.3299], ["H", 0.5707, 0.512, 0.8755], ["H", 0.1282, 0.7837, 0.8889], ["H", 0.2759, 0.601, 0.8926], ["H", 0.4391, 0.6755, 0.8759]]}, "definitions": "The barrier for holes is the channel's valence edge less the insulator's, and that for electrons is the insulator's conduction edge less the channel's. By our own rule, the glass's valence edge passes over one filled level for every 20 anions, which in oxides usually puts it 0.2 to 0.7 eV under the highest, and with nitrogen can put it further. Its conduction edge passes over up to as many empty levels that are spread over fewer than ten atoms.", "run_times": ["r²SCAN and HSE06 on the channel in our DFT code, 2 runs (3 to 12 atoms): 24 to 45 s each on 16 vCPUs (AMD EPYC, Intel Xeon).", "melt, quench and vibrations of the glass with PET-MAD, 6 runs (104 atoms): 1,508 to 2,267 s each on 4 vCPUs (AMD EPYC).", "r²SCAN relaxation of the glass in our DFT code, 6 runs (104 atoms): 190 to 417 s each on 16 vCPUs (AMD EPYC).", "levels of the glass in our DFT code, once with HSE06 and twice with dielectric-dependent PBE0, 6 runs (104 atoms): 248 to 750 s each on 16 vCPUs (AMD EPYC).", "melt and quench of the film with PET-MAD, 16 runs (132 atoms): 937 to 2,242 s each on 4 vCPUs (AMD EPYC, Intel Xeon).", "relaxation of the sheet on the film with PET-MAD and D3, 16 runs (168 atoms): 488 to 747 s each on 4 vCPUs (AMD EPYC).", "r²SCAN+rVV10 relaxation of the stack in our DFT code, 16 runs (168 atoms): 100 to 163 s each on 16 vCPUs (AMD EPYC)."]}